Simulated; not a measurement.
{"formula": "Pd7Zn", "space_group": "Fm-3m", "property": "magnetic ground state among collinear orders", "method": {"name": "r²SCAN", "program": "dft", "known_error": "On metals with no moment on V to Ni or in an f shell in our tests, it told rightly whether a magnet has a net moment or is an antiferromagnet in 4 of 7, gave moments to 7 of 18 that have no magnetic order, and made weak magnets' moments several times too large. Its competing phases and elements may have used one too. Put on one zero, their energies agreed within 0.13 meV per atom in nine of ten, but about one magnetic run in fifty ended in another state."}, "notes": ["The moments are spins alone, and a site's is that within a sphere whose radius is about 0.4 of its atom's shortest bond.", "A label such as Pd1 counts that element's sites, in the structure's order."], "caution": "Some of these results are doubtful; see the notes after them.", "values": {"magnetic_order": "ferromagnetic", "kind_of_order_is_decided_in_this_method": false, "net_moment_μB_per_formula_unit": 1.14, "magnetisation_T": 0.11, "site_moments_μB": {"Pd1": 0.16, "Pd2": 0.17}, "spin_polarisation_at_fermi_level_percent": -31, "list_of_orders": [{"order": "parallel spins", "energy_meV_per_magnetic_atom": 0}, {"order": "no moments", "energy_meV_per_magnetic_atom": 0.9}]}, "structure": {"cell": {"a": 7.777}, "sites": [["Pd", "4a", 0, 0, 0], ["Pd", "24d", 0, 0.25, 0.25], ["Zn", "4b", 0.5, 0.5, 0.5]], "relaxed_in": "r²SCAN", "starting_structure": "a calculated one from the Open Quantum Materials Database"}, "ground_state": {"method": "r²SCAN", "program": "dft", "energy_above_hull_meV_per_atom": 8}, "notes_on_the_results": {"notes": ["By their coarse meshes of k-points, the list's energies can be several meV off.", "The polarisation is averaged over about 0.1 eV, and is negative since it favours the minority spin.", "The magnetic order is undecided, since the lowest states are too close to rank with confidence. One of them has no moments, and the values are for another. DFT often gives a metal weak moments that the real one lacks, so this one's may not be real.", "This is the lowest state found from 12 collinear starts. The list's distances and energies, per Pd, are from rougher runs with fewer k-points, on the structure relaxed from parallel spins. With the full k-points, and relaxed only where that promised a gain, the best other state lies 0.7 meV per Pd higher."]}}